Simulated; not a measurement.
{"title": "Selective deposition: the packing of a layer of FC₆H₄NH₂ [4-fluoroaniline] on bare Cu(111)", "series": [{"series": "Selective deposition: a layer of FC₆H₄NH₂ [4-fluoroaniline] on each surface", "what_changes": "the surface"}, {"series": "Selective deposition: a layer of each inhibitor on bare Cu(111)", "what_changes": "the inhibitor"}], "layer": "a layer of C₆H₅NF from FC₆H₄NH₂, held by N–Cu bonds", "equation": "FC₆H₄NH₂ → C₆H₅NF* + ½ H₂", "notation": "A star marks what is bound to the surface.", "method": {"slab": "The slab was cut from the bulk crystal, with 4 atomic layers. The lowest 2 are held at the bulk's places. Its pattern was then repeated in a wider cell. For this record DFT relaxed all but the 54 held atoms of the slab's 108 (Cu₁₀₈), in a periodic cell of 13.08 by 13.08 Å at 120° (1.48 nm²) that is 25 Å high.", "dft": "Plane-wave PAW DFT, with a cutoff of 570 eV (around which the plane waves fade out), a 2×2 mesh of k-points shifted from Γ by 0.5 and 0.5 of a step, Gaussian smearing of 0.2 eV and a dipole correction. Each gas is one molecule in a box, at the same cutoff. Structures were converged on r²SCAN+rVV10's own forces, nearly always to 0.04 eV/Å, and to 0.1 unless a doubt says otherwise, by our optimiser, in which a learned potential only chooses the next point. Each energy is then a single point with a search for lower electronic states, magnetic ones included. The values in optB88-vdW, rev-vdW-DF2 and RPBE are such single points on r²SCAN+rVV10's structures, and not those methods' own minima or saddles. RPBE has no dispersion term, so can put a state that dispersion binds, as it does a large adsorbed molecule, far too high.", "form": "Its form is the product of a first reaction on the clean face: scission of its N–H bond. Our rule on r²SCAN+rVV10's rates picked it as the likeliest to last, of the forms that were calculated. The hydrogen that it leaves on the face is taken to go as H₂, with no barrier calculated. The fragment may well go on to lose more, which this layer leaves out.", "search": "Molecules were added one at a time, from 885 starts in all, which the potential PET-MAD (PET-MAD-S 1.6, learned from r²SCAN without spin), with D3(BJ) added, relaxed and ranked. The molecules could change their sites, and evenly spaced starts were tried too. The best were also annealed from 450 K with a second learned potential. At each listed coverage DFT took a few steps from the best few of each search, and relaxed the lowest. A lower packing may exist.", "lower_forms": "In r²SCAN+rVV10, a start from the packing of an inhibitor with other tails found the cell with 7 molecules 0.17 eV lower. DFT relaxed each such form, in which molecules or protons have moved, and perhaps some of the face's own atoms and bonds. The energies below are the lowest forms', but the structures, their other properties and the run times are the first search's."}, "known_errors": ["This method's transition states missed our check against measurements: r²SCAN+rVV10 put 18 of 19, mostly of small molecules on silicon and metals, lower against the gas than experiments do, and was off by 0.38 eV on average (76% of their mean size, or 3.7 decades in a rate at 250 °C), and rev-vdW-DF2 by 0.30 eV (59%). A second check judged r²SCAN+rVV10's mean errors by pass marks that we fixed beforehand. Its measurements are mostly of small molecules, and its desorptions mostly of weakly bound ones, near 200 K. The 55 free-energy barriers to desorption from metals were 22% off, mostly too high, which passes, but is no better than guessing one value for all (rev-vdW-DF2 was 30% off, mostly too low, and misses). Without Au and Ag r²SCAN+rVV10's error is 32%, which would miss. The 31 on bare oxides and graphite were 18% off, which passes (rev-vdW-DF2 was 29% off, and misses). The 20 prefactors of desorption were 1.5 decades off, mostly too high, which only just passes, but is no better than guessing one value for all. The 16 free-energy barriers to a first reaction on metals were 26% off, mostly too low, which misses (rev-vdW-DF2 was 26% off, mostly too low, and misses). The 14 free-energy barriers to a layer's decomposition on metals were 51% off, mostly too high, which misses, and is no better than guessing one value for all (rev-vdW-DF2 was 50% off, and misses). The worst was four times too high, in a perfect layer that left its fragments no free site, and 3 more layers gave no value. The 10 chances that a precursor reacts at a collision were 4.2 decades off, too high in 8, which misses, and is no better than guessing one value for all (rev-vdW-DF2 was 4.0 decades off, too high in 8, and misses). About half of those references are our estimates from the dose that saturates a face, whereas the calculation is for its best site. The 12 chances that H₂ or CH₄ reacts at a collision with a metal were 1.6 decades off, too high in 12, which passes (rev-vdW-DF2 was 1.0 decades off, too high in 10, and passes). The 43 full layers' densities were 27% off, which misses. On metals the outcome was right for 42 of 43 molecules that react on heating, and 18 of 27 that leave whole, which misses. Another 5 of its slowest cases hadn't ended. No rate was checked for a precursor of Mo, Ru or Hf, on a native oxide, or for any precursor on a layer.", "Of 30 random early layers that were searched again, twice as hard and from another seed, 28 (nine on conductors) were compared in r²SCAN+rVV10, as the other two had since been given another form. The full layer's count changed in 10 (36%), by one molecule in seven and by two in three, so its density is rough. At the same coverage the mean energy of adding moved by 0.05 eV on average (4% of its mean size), either way. The first molecule's moved by over 0.1 eV in five, and by 0.69 eV (32%) at most.", "Every molecule takes one form, that of the first on the clean face, and counts only if it lies about as close to the face as that. Later reactions, such as further bonds to the face or cross-links, are left out, as are the barriers to adding each molecule. The cell holds a whole number of molecules, so the density comes in steps of 0.67 per nm². A real layer has disorder and gaps that so small a cell can't show.", "Energies are electronic ones, extrapolated to no smearing, with no zero-point, thermal or entropy terms and no spin–orbit coupling. They hold for this slab and coverage, and the slab's size wasn't varied for this case.", "These are calculated steps on ideal slabs, and no forecast of whether or where a film grows, even where the methods agree. A rule that we built on such steps called 22 of 50 published cases of selective deposition rightly (44%), where always saying “no selectivity” gets 25."], "coverages": {"about": "An energy of adding is the equation's, for each molecule that was added since the row before, and is negative where that is favourable. Heights are those of each molecule's top atom above the clean face's four highest heavy atoms. The hidden share and the widest opening (a circle's diameter) are of the molecules' van der Waals spheres, seen from straight above. The spacing is the mean distance to the nearest molecule's foot. Charges are Bader's, for each molecule's largest fragment. All but the energies are r²SCAN+rVV10's.", "in_order": [{"molecules": 0, "per_nm2": 0.0, "dipole_e_Å": 0.01, "work_function_eV": 4.95}, {"molecules": 1, "per_nm2": 0.7, "energy_of_adding_eV": {"r²SCAN+rVV10": -0.48, "rev-vdW-DF2": -0.09, "optB88-vdW": -0.16, "RPBE": 1.35}, "bonds_to_the_face": {"N–Cu": {"for_each_molecule": 2.0, "mean_Å": 2.0}, "C–Cu": {"for_each_molecule": 1.0, "mean_Å": 2.37}}, "heights_Å": [3.8], "spacing_Å": 13.1, "hidden_share": 0.26, "widest_opening_Å": 8.1, "charge_e": -0.46, "dipole_e_Å": 0.44, "work_function_eV": 4.42}, {"molecules": 2, "per_nm2": 1.3, "bonds_to_the_face": {"N–Cu": {"for_each_molecule": 2.0, "mean_Å": 2.02}}, "heights_Å": [3.9, 4.0], "spacing_Å": 6.5, "hidden_share": 0.52, "widest_opening_Å": 5.0, "charge_e": -0.49, "dipole_e_Å": 0.63, "work_function_eV": 4.21}, {"molecules": 3, "per_nm2": 2.0, "bonds_to_the_face": {"N–Cu": {"for_each_molecule": 2.0, "mean_Å": 2.05}, "C–Cu": {"for_each_molecule": 0.3, "mean_Å": 2.38}}, "heights_Å": [3.7, 3.8, 4.4], "spacing_Å": 3.7, "hidden_share": 0.76, "widest_opening_Å": 2.8, "charge_e": -0.51, "dipole_e_Å": 0.69, "work_function_eV": 4.13}, {"molecules": 4, "per_nm2": 2.7, "bonds_to_the_face": {"N–Cu": {"for_each_molecule": 2.0, "mean_Å": 2.03}}, "heights_Å": [4.0, 4.3, 4.8, 4.8], "spacing_Å": 5.1, "hidden_share": 0.91, "widest_opening_Å": 1.2, "charge_e": -0.51, "dipole_e_Å": 0.61, "work_function_eV": 4.2}, {"molecules": 5, "per_nm2": 3.4, "bonds_to_the_face": {"N–Cu": {"for_each_molecule": 2.0, "mean_Å": 2.02}}, "heights_Å": [3.8, 5.0, 5.9, 6.0, 6.2], "spacing_Å": 4.1, "hidden_share": 0.93, "widest_opening_Å": 1.5, "charge_e": -0.49, "dipole_e_Å": 0.35, "work_function_eV": 4.54}, {"molecules": 6, "per_nm2": 4.0, "bonds_to_the_face": {"N–Cu": {"for_each_molecule": 2.0, "mean_Å": 2.02}}, "heights_Å": [5.8, 5.8, 5.8, 5.9, 5.9, 5.9], "spacing_Å": 4.4, "hidden_share": 0.99, "widest_opening_Å": 0.3, "charge_e": -0.49, "dipole_e_Å": 0.18, "work_function_eV": 4.73}, {"molecules": 7, "per_nm2": 4.7, "bonds_to_the_face": {"N–Cu": {"for_each_molecule": 2.0, "mean_Å": 2.04}}, "heights_Å": [6.3, 6.4, 6.4, 6.4, 6.5, 6.6, 6.7], "spacing_Å": 3.5, "hidden_share": 0.92, "widest_opening_Å": 2.0, "charge_e": -0.48, "dipole_e_Å": -0.04, "work_function_eV": 5.01}, {"molecules": 8, "per_nm2": 5.4, "is": "the full layer", "bonds_to_the_face": {"N–Cu": {"for_each_molecule": 2.0, "mean_Å": 2.04}}, "heights_Å": [6.3, 6.3, 6.4, 6.5, 6.6, 6.7, 6.7, 6.8], "spacing_Å": 3.4, "hidden_share": 1.0, "widest_opening_Å": 0.0, "charge_e": -0.48, "dipole_e_Å": -0.13, "work_function_eV": 5.11}, {"molecules": 9, "per_nm2": 6.1, "is": "one more than the full layer", "bonds_to_the_face": {"N–Cu": {"for_each_molecule": 1.9, "mean_Å": 2.03}}, "heights_Å": [6.4, 6.4, 6.5, 6.5, 6.7, 6.8, 6.8, 7.1, 7.4], "spacing_Å": 3.2, "hidden_share": 1.0, "widest_opening_Å": 0.3, "charge_e": -0.45, "dipole_e_Å": -0.25, "work_function_eV": 5.25}]}, "full_layer": {"criterion": "By our own criterion the layer is full once further molecules would each gain over 0.5 eV less than the first, on average. That is the least limit that we use.", "molecules": 8, "per_nm2": 5.4, "count_by_each_method_among_the_listed_coverages": {"r²SCAN+rVV10": 8, "rev-vdW-DF2": 8, "optB88-vdW": 8, "RPBE": 7}}, "values": [{"quantity": "the energy of adding the first molecule", "eV": {"r²SCAN+rVV10": -0.48, "rev-vdW-DF2": -0.09, "optB88-vdW": -0.16, "RPBE": 1.35}, "agreement": "The slab's 3 methods with dispersion agree on the sign, and span 0.39 eV, or 81% of r²SCAN+rVV10's value. RPBE, without dispersion, has the opposite sign to r²SCAN+rVV10."}, {"quantity": "the mean energy of adding a molecule, up to the full layer", "eV": {"r²SCAN+rVV10": -0.36, "rev-vdW-DF2": -0.09, "optB88-vdW": -0.27, "RPBE": 1.55}, "agreement": "The slab's 3 methods with dispersion agree on the sign, and span 0.27 eV, or 75% of r²SCAN+rVV10's value. RPBE, without dispersion, has the opposite sign to r²SCAN+rVV10."}], "notes": ["On a 3×3 mesh of k-points, r²SCAN+rVV10 moves the first molecule's energy by -0.01 eV (3%).", "On a 3×3 mesh of k-points, r²SCAN+rVV10 moves the full layer's mean energy by +0.00 eV (1%)."], "structure": {"about": "The full layer as r²SCAN+rVV10 relaxed it, in Å, without the hydrogens on carbon. The vacuum lies along +z.", "cell_in_the_plane": [[13.08, 0.0], [-6.54, 11.33]], "molecules": ["N 8.62 10.45 13.83; C 8.27 11.03 15.05; C 7.47 12.17 15.14; C 7.10 12.69 16.37; C 7.54 12.08 17.53; F 7.16 12.59 18.71; C 8.35 10.96 17.49; C 8.71 10.45 16.25; H 9.17 9.62 14.06", "N 11.80 -1.35 13.84; C 11.08 -1.36 15.05; C 9.69 -1.26 15.12; C 9.03 -1.25 16.34; C 9.77 -1.35 17.51; F 9.11 -1.33 18.68; C 11.14 -1.46 17.49; C 11.79 -1.45 16.26; H 12.78 -1.40 14.10", "N 14.92 4.12 13.86; C 14.31 4.31 15.11; C 12.94 4.55 15.26; C 12.35 4.61 16.51; C 13.13 4.43 17.64; F 12.55 4.47 18.85; C 14.50 4.22 17.54; C 15.07 4.17 16.28; H 15.78 3.62 14.05", "N 7.23 1.33 13.84; C 6.43 1.38 14.99; C 5.04 1.52 14.96; C 4.28 1.59 16.12; C 4.91 1.49 17.34; F 4.18 1.57 18.47; C 6.28 1.34 17.43; C 7.02 1.29 16.26; H 8.20 1.27 14.17", "N 6.26 -1.76 13.76; C 6.22 -2.36 15.05; C 5.53 -1.71 16.08; C 5.65 -2.14 17.40; C 6.46 -3.22 17.67; F 6.59 -3.64 18.94; C 7.13 -3.90 16.67; C 7.00 -3.47 15.36; H 6.39 -0.76 13.96", "N 9.87 7.40 13.78; C 9.25 7.30 15.04; C 7.87 7.40 15.21; C 7.31 7.36 16.47; C 8.12 7.21 17.58; F 7.56 7.19 18.80; C 9.49 7.08 17.45; C 10.04 7.12 16.18; H 10.87 7.38 13.98", "N -2.44 1.79 13.88; C -2.91 2.41 15.05; C -3.69 3.57 15.03; C -4.22 4.12 16.19; C -3.92 3.52 17.41; F -4.45 4.05 18.53; C -3.12 2.41 17.49; C -2.63 1.85 16.31; H -1.92 0.97 14.18", "N 6.01 4.46 13.90; C 5.41 5.07 15.02; C 5.63 4.55 16.31; C 5.05 5.10 17.44; C 4.20 6.19 17.29; F 3.61 6.73 18.37; C 3.96 6.74 16.04; C 4.57 6.18 14.93; H 6.55 3.68 14.25"], "atoms_of_the_face_that_they_are_bonded_to": "Cu -1.45 2.53 12.28; Cu 0.74 3.73 12.24; Cu 2.82 5.08 12.24; Cu 5.02 3.79 12.25; Cu 7.16 5.05 12.30; Cu -5.67 10.02 12.19; Cu 2.93 -0.02 12.24; Cu 7.24 2.48 12.17; Cu -3.59 8.62 12.14; Cu -1.49 9.99 12.19; Cu 7.28 0.07 12.15; Cu 9.56 1.25 12.20; Cu -3.66 6.20 12.24; Cu 0.73 8.83 12.23; Cu 11.69 -0.13 12.18; Cu 5.04 8.77 12.25"}, "notes_on_the_results": {"doubts": ["At 200 °C, with the inhibitor at 100 Pa and what it gives off at 0.1 Pa, this layer's free energy is about 1.2 eV a cell above that of the clean face, by r²SCAN+rVV10 and a lone molecule's thermal terms. So it would fill only with more of the inhibitor, or less of that gas."]}, "run_times": ["search for a layer's packing with the learned potential PET-MAD and D3(BJ), 9 runs (121 to 225 atoms): 458 to 1,033 s each on 32 vCPUs (AMD EPYC, Intel Xeon).", "r²SCAN+rVV10 relaxation, with the learned potential PET-MAD choosing the steps, 3 runs (108 to 199 atoms): 113 to 247 s each on 16 vCPUs (AMD EPYC).", "r²SCAN+rVV10 single point, with a search for lower electronic states, 12 runs (108 to 225 atoms): 725 to 5,053 s each on 16 vCPUs (AMD EPYC, Intel Xeon).", "anneals by molecular dynamics, and relaxations with a learned potential, and not DFT, 9 runs (121 to 225 atoms): 159 to 219 s each on one shared H100.", "r²SCAN+rVV10 start of a relaxation, with the learned potential PET-MAD choosing the steps, 45 runs (121 to 225 atoms): 156 to 1,664 s each on 16 vCPUs (AMD EPYC, Intel Xeon).", "r²SCAN+rVV10 relaxation of a molecule in the DFT code, with the learned potential PET-MAD choosing the steps, 2 runs (2 to 14 atoms): 24 to 92 s each on 8 vCPUs (AMD EPYC, Intel Xeon).", "r²SCAN+rVV10 single point of a molecule in the DFT code, with a search for lower electronic states, 2 runs (2 to 14 atoms): 29 to 164 s each on 8 vCPUs (AMD EPYC, Intel Xeon).", "search for a layer's weakest molecule with the learned potential PET-MAD and D3(BJ) (212 atoms): 84 s on 16 vCPUs (AMD EPYC).", "rev-vdW-DF2 single point, with a search for lower electronic states, 10 runs (108 to 225 atoms): 558 to 2,150 s each on 16 vCPUs (AMD EPYC, Intel Xeon).", "optB88-vdW single point, with a search for lower electronic states, 10 runs (108 to 225 atoms): 471 to 2,613 s each on 16 vCPUs (AMD EPYC, Intel Xeon).", "RPBE single point, with a search for lower electronic states, 10 runs (108 to 225 atoms): 739 to 1,552 s each on 16 vCPUs (AMD EPYC, Intel Xeon).", "rev-vdW-DF2 single point of a molecule in the DFT code, with a search for lower electronic states, 2 runs (2 to 14 atoms): 18 to 87 s each on 8 vCPUs (AMD EPYC, Intel Xeon).", "optB88-vdW single point of a molecule in the DFT code, with a search for lower electronic states, 2 runs (2 to 14 atoms): 18 to 72 s each on 8 vCPUs (AMD EPYC, Intel Xeon).", "RPBE single point of a molecule in the DFT code, with a search for lower electronic states, 2 runs (2 to 14 atoms): 11 to 44 s each on 8 vCPUs (AMD EPYC, Intel Xeon).", "r²SCAN+rVV10 single point, with a search for lower electronic states, 3 runs (108 to 212 atoms): 941 to 2,231 s each on 32 vCPUs (AMD EPYC, Intel Xeon)."]}